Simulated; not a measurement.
{"formula": "Fe4(PO4)3", "space_group": "C2/c", "property": "relaxed structure and formation energy", "method": {"name": "r²SCAN+U (U = 2.5 eV on Fe)", "program": "dft", "known_error": "On oxides and halides with a U in our tests, it missed measured formation enthalpies by 0.03 eV per atom and volumes by 1% on average. Its competing phases and elements may have used any of our builds. Put on one zero, their energies agreed within 0.13 meV per atom in nine of ten, but about one magnetic run in fifty ended in another state."}, "notes": ["A learned potential took the relaxation's first steps, and DFT finished it. No distortion of lower symmetry was looked for, except any that an order of spins or orbitals brings, so the crystal may be unstable against one.", "The hull is built from a list of measured and predicted phases of these elements, in the same method. Most of those were relaxed by a learned potential and then loosely by DFT, which in a few left the potential's cell as it was.", "The energies of the metals with a U, and of O₂, F₂ and Cl₂, each have a shift that is fitted to measured formation enthalpies.", "A label such as Fe1 counts that element's sites, in the structure's order.", "The formation energy is relative to Fe's fitted energy, black P (measured enthalpies usually start from red P or else from white P, which lies higher) and O₂'s fitted energy.", "Our list of phases has no other structure of this formula, so none was compared.", "The relaxed crystal is itself among the listed phases, one from the Materials Project.", "Its gap is called direct or indirect in the zone of the magnetic cell, which is twice as large as the crystal's primitive cell and folds its bands.", "In our tests on oxides, the gap in r²SCAN with a U missed measured ones by 0.5 eV on average, and was about as often too wide as too narrow.", "r²SCAN+U can choose the wrong magnetic order, or give one to a crystal that really has none."], "caution": "Some of these results are doubtful; see the notes after them.", "values": {"formation_energy_eV_per_atom": -2.158, "energy_above_hull_meV_per_atom": 19, "band_gap_eV": 0.42, "gap_is_direct": false, "least_direct_gap_eV": 0.43, "density_g_per_cm3": 3.74, "volume_Å3_per_atom": 11.87, "magnetic_order": "antiferromagnetic", "kind_of_order_is_decided_in_this_method": true, "net_moment_μB_per_formula_unit": 0.0, "dimensions_of_bonding": 3, "is_polar": false, "nearest_neighbours_Å": {"P–O": 1.5, "Fe–O": 1.95}, "neighbours": {"Fe1": "4 O (2 at 1.95 and 2 at 2.07 Å) [FeO₄ square, angles 70 to 101°]", "Fe2": "6 O (2 at 2.07, 2 at 2.16 and 2 at 2.28 Å)", "Fe3": "6 O at 1.97 to 2.15 Å [FeO₆ octahedron, angles 79 to 108°]", "P1 and P2": "4 O at 1.50 to 1.56 Å", "O1, O2, O4 and O6": "1 P at 1.53 to 1.56 Å and 2 Fe at 2.06 to 2.16 Å", "O3": "1 P at 1.56 Å and 2 Fe at 1.95 and 2.28 Å", "O5": "1 P at 1.50 Å and 1 Fe at 1.97 Å (P–O–Fe 152°)"}, "shortest_distances_of_other_pairs_Å": {"Fe–Fe": 3.09}, "lowest_mixture_of_other_formulas": [{"formula": "Fe3(PO4)2", "space_group": "P2_1/c", "share_of_atoms": 0.513, "formation_energy_eV_per_atom": -2.156, "structure_is_from": "the Materials Project"}, {"formula": "Fe7(PO4)6", "space_group": "P-1", "share_of_atoms": 0.487, "formation_energy_eV_per_atom": -2.199, "structure_is_from": "the Materials Project"}], "energy_above_that_mixture_meV_per_atom": 19}, "structure": {"cell": {"a": 12.143, "b": 12.539, "c": 6.526, "beta": 114.83}, "sites": [["Fe", "4e", 0, 0.0039, 0.25], ["Fe", "4e", 0, 0.2593, 0.25], ["Fe", "8f", 0.2165, 0.3434, 0.1176], ["P", "4e", 0, 0.7872, 0.25], ["P", "8f", 0.2386, 0.3887, 0.6258], ["O", "8f", 0.0435, 0.2811, 0.9633], ["O", "8f", 0.0984, 0.1318, 0.7539], ["O", "8f", 0.1238, 0.1142, 0.3242], ["O", "8f", 0.1661, 0.3368, 0.3927], ["O", "8f", 0.1983, 0.5015, 0.6336], ["O", "8f", 0.2228, 0.3186, 0.8076]], "relaxed_in": "r²SCAN+U (U = 2.5 eV on Fe)", "before_relaxation": {"source": "a calculated one from the Materials Project", "space_group": "C2/c", "cell": {"a": 12.021, "b": 12.639, "c": 6.585, "beta": 113.84}, "sites": [["Fe", "4e", 0, 0.0049, 0.25], ["Fe", "4e", 0, 0.2536, 0.25], ["Fe", "8f", 0.2088, 0.3476, 0.1195], ["P", "4e", 0, 0.7918, 0.25], ["P", "8f", 0.2356, 0.3865, 0.6288], ["O", "8f", 0.0375, 0.2766, 0.9622], ["O", "8f", 0.1017, 0.1274, 0.7621], ["O", "8f", 0.1249, 0.1142, 0.3286], ["O", "8f", 0.1622, 0.3356, 0.3966], ["O", "8f", 0.1921, 0.4994, 0.633], ["O", "8f", 0.2232, 0.3161, 0.8114]]}}, "notes_on_the_results": {"notes": ["Through its 4 O, Fe1 shares edges with 1 Fe and 1 P, and corners with 2 Fe (Fe–O–Fe 131°) and 2 P. Through its 6 O, Fe2 shares edges with 3 Fe, and corners with 6 P. Through its 6 O, Fe3 shares edges with 2 Fe, and corners with 1 Fe (Fe–O–Fe 131°) and 6 P. Through its 4 O, P1 shares an edge with 1 Fe, and corners with 6 Fe. Through its 4 O, P2 shares corners with 7 Fe.", "Occupations of the d shells' natural orbitals, out of 1 for each spin, with U = 2.5 eV on Fe: Fe1, majority 1.00 × 3, 0.99, 0.97 and minority 0.92, 0.16, 0.05, 0.04, 0.03; Fe2, majority 1.00 × 4, 0.99 and minority 0.99, 0.09, 0.08, 0.03, 0.02; Fe3, majority 1.00 × 3, 0.99 × 2 and minority 0.55, 0.14, 0.13, 0.06, 0.04.", "The electrons with a U may settle in several states, and this is the lowest that a search found in this cell."]}, "run_times": {"relaxation_and_ground_state": ["The learned potential PET-OMat, first guess at the structure, which DFT may not use (38 atoms): 8 s on 4 vCPUs (Intel Xeon).", "r²SCAN+U single point, 3 runs (38 atoms, 24 k-points, spin-polarised): 46 to 58 s each on 16 vCPUs (AMD EPYC), summing to 2.6 min.", "r²SCAN+U search for the lowest filling of the orbitals, 2 runs (spin-polarised, light settings): 38 s (76 atoms, 4 k-points) and 8.4 min (38 atoms, 12 k-points) on 16 vCPUs (AMD EPYC).", "r²SCAN+U single point, 73 runs: from 10 s (76 atoms, 6 k-points, spin-polarised, light settings) to 3.3 min (38 atoms, 224 k-points, spin-polarised) on 16 vCPUs, summing to 63 min.", "r²SCAN+U relaxation, 2 runs (38 atoms, spin-polarised): 33 s (45 k-points, 6 steps) and 4.2 min (90 k-points, 7 steps) on 16 vCPUs.", "r²SCAN+U single point with band energies, 2 runs (76 atoms, 112 k-points, spin-polarised): 96 s (bands at 21 k-points) and 3.1 min (bands at 77 k-points) on 16 vCPUs (AMD EPYC).", "Together these used 22 vCPU-hours."]}}